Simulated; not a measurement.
{"formula": "VCo4Ge2", "space_group": "R-3m", "property": "orbital make-up of the electronic states", "method": {"name": "r²SCAN, with Löwdin's projections of the states", "program": "our DFT code", "known_error": "In our tests on 61 crystals, our DFT code and VASP agreed within 0.05 eV on a centre and 1 point on a share nine times in ten, but another choice of orbitals often changes a share by 10 to 60% of itself, and typically moves a centre by 0.1 eV, or by 0.3 for an early metal's d and 0.7 for a metal's p."}, "notes": ["Our DFT code projects the states on free atoms' orbitals, made orthogonal by Löwdin's method, and our own script averages over energy, so counts and shares are approximate.", "A shell's centre is the mean energy of the middle 80% of its filled states, over all its element's atoms, and its marks are the means around their 10% and 90% points. Its count includes its share of the bonds, so a formally empty shell has one too.", "Energies are from the Fermi level, and states are counted down to −12 eV, or −17 for V 3d, Ge 4s and Ge 4p. A shell may have gaps between its marks, so its centre is a mean and needn't be a level. Weight in a distant band can pull a mark far out, and the centre too.", "Densities of states are of both spins, and are converged to about 5%, except beside narrow peaks and in dips. Those at the Fermi level are averaged over about 0.1 eV, so beside a steep edge they take in its tail.", "The rest of the states lies in shells that aren't named, such as most elements' outer s, or in no orbital, as between the atoms. Most metals' empty p shells aren't projected on, so their neighbours' counts and shares take in part of that weight.", "The remaining notes are on the crystal's structure and ground state.", "r²SCAN puts the magnetic metals Cr, Fe and Co too low in energy beside many of their compounds, so one that has been made can seem unstable, most of all where that element is among its competing phases.", "r²SCAN can give a metal moments that are too large, or that the real one lacks, and can choose the wrong order."], "caution": "The crystal's structure or ground state is in some doubt; see the notes after the results.", "values": {"filled_shells": {"V 3d": {"electrons_per_atom": 4.0, "centre_eV": -2.94, "lower_mark_eV": -5.3, "upper_mark_eV": -0.9}, "Co 3d": {"electrons_per_atom": 7.9, "centre_eV": -2.09, "lower_mark_eV": -4.2, "upper_mark_eV": -0.7}, "Ge 4s": {"electrons_per_atom": 1.4, "centre_eV": -9.9, "lower_mark_eV": -11.2, "upper_mark_eV": -5.4}, "Ge 4p": {"electrons_per_atom": 3.2, "centre_eV": -4.29, "lower_mark_eV": -6.2, "upper_mark_eV": -1.7}}, "states_at_the_fermi_level_per_eV_per_atom": 0.5, "mean_states_per_eV_per_atom_in_ranges_from_the_fermi_level": {"−1.5 to 0 eV": 1.26, "−0.3 to 0 eV": 0.59, "0 to 0.3 eV": 0.41, "0 to 1.5 eV": 0.95}, "shares_at_the_fermi_level_percent": {"Co 3d": 62, "V 3d": 20, "Ge 4p": 10, "Ge 4s": 1, "the rest": 7}, "states_at_the_fermi_level_per_eV_per_atom_of_its_element": {"V 3d": 0.68, "Co 3d": 0.54, "Ge 4s": 0.017, "Ge 4p": 0.18}}, "structure": {"cell": {"a": 3.953, "c": 19.358}, "sites": [["V", "3a", 0, 0, 0], ["Co", "6c", 0, 0, 0.1233], ["Co", "6c", 0, 0, 0.3726], ["Ge", "6c", 0, 0, 0.2448]], "relaxed_in": "r²SCAN", "starting_structure": "a calculated one from the Alexandria database"}, "ground_state": {"method": "r²SCAN", "program": "our DFT code", "energy_above_hull_meV_per_atom": 143, "magnetic_order": "antiferromagnetic"}, "notes_on_the_results": {"notes": ["Within 1.5 eV of the Fermi level the density of states, per eV and atom and averaged over about 0.1 eV, is highest (2.22) at −1.35 eV. Within 1.5 eV of the Fermi level it is lowest (0.37) at +0.15 eV.", "The remaining notes are on the crystal's structure and ground state.", "In its magnetic order, a distortion strains the crystal by up to 2.7% and shifts atoms by up to 0.03 Å, which is averaged out in the structure that is given."]}, "run_times": {"this_property": ["Our DFT code, r²SCAN single point with density of states (14 atoms, 324 k-points, 1,700-point k-mesh for the density of states, spin-polarised): 54 s on 16 vCPUs (AMD EPYC)."]}}